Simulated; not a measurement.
{"formula": "Co2TiGe", "space_group": "Fm-3m", "property": "surface energy and work function", "of": {"face": "(1 1 1)", "termination": "half a plane of Ti, with Co at 0.84 Å beneath it as cut"}, "method": {"name": "r²SCAN on a slab", "program": "dft", "known_error": "In our r²SCAN tests on four faces of Fe and Ni, work functions were 0.25 to 1.0 eV too low, and Fe's mean surface energy matched measurement; other magnets' are untested."}, "notes": ["The slab was started in the crystal's magnetic order, and no other was tried at the face.", "The surface stress is rough: in our test on one face of a metal, it went from 0.8 to 1.9 N/m with the mesh and the thickness.", "The moments are sizes, for each element's outermost atoms, however deep those lie. Each is within a sphere whose radius is about 0.4 of its atom's shortest bond, so a change in that bond at the face changes the value by that alone.", "The cut leaves half of one plane on each side, and a face that ends in a whole plane can have very different values.", "The cut breaks 27.4 Co–Ti (2.51 Å), 20.6 Co–Co (2.90 Å), 20.6 Ti–Ge (2.90 Å) and 13.7 Co–Ge (2.51 Å) bonds per nm², for the two new faces together.", "The slab is bare and stoichiometric. A learned potential (PET-OMat) chose its cut and starting positions, from which r²SCAN relaxed it. A reconstruction may have been missed, and no other thickness was tried.", "The remaining notes are on the crystal's structure and ground state.", "r²SCAN can give a metal moments that are too large, or that the real one lacks, and can choose the wrong order."], "structure": {"cell": {"a": 5.804}, "sites": [["Co", "8c", 0.25, 0.25, 0.25], ["Ti", "4a", 0, 0, 0], ["Ge", "4b", 0.5, 0.5, 0.5]], "relaxed_in": "r²SCAN", "starting_structure": "a calculated one from the Materials Project", "slab": {"atoms": 32, "thickness_A": 13.4, "surface_cell": {"a": 4.1, "b": 7.11, "gamma": 90.0}}}, "values": {"surface_energy_J_per_m2": 2.8, "work_function_eV": 3.22, "tensile_surface_stress_averaged_over_directions_N_per_m": 2.0, "outer_atoms_move_out_from_slab_middle_A": {"Ti": -0.16}, "moment_within_spheres_of_topmost_atoms_μB": {"Co": 1.2}, "their_moment_within_spheres_in_the_crystal_μB": {"Co": 1.2}}, "ground_state": {"method": "r²SCAN", "program": "dft", "energy_above_hull_meV_per_atom": 0, "magnetic_order": "ferromagnetic"}, "notes_on_the_results": {"notes": ["Another cut of this face gives 2.54 J/m², as the mean of its two sides."]}, "run_times": {"this_property": ["The learned potential PET-OMat, first guess at the structure, which DFT may not use (4 atoms): 10 s on 4 vCPUs (Intel Xeon).", "The learned potential PET-OMat, screening and relaxations of candidate slabs, 3 runs (at most 96 atoms): from 16 s (1 face) to 74 s (7 faces) on 16 vCPUs, summing to 1.9 min.", "r²SCAN relaxation in a fixed cell (20 atoms, 63 k-points, spin-polarised, cell with vacuum, 4 steps): 80 s on 4 vCPUs (AMD EPYC 9R45).", "r²SCAN relaxation in a fixed cell, 4 runs (spin-polarised, cell with vacuum): from 17 s (16 atoms, 81 k-points, 4 steps) to 1.9 min (32 atoms, 54 k-points, 7 steps) on 16 vCPUs, summing to 4.6 min.", "r²SCAN single point, 4 runs (spin-polarised): from 48 s (4 atoms, 3,920 k-points) to 5.3 min (20 atoms, 140 k-points, cell with vacuum) on 4 vCPUs (Intel Xeon), summing to 10 min.", "r²SCAN single point, 6 runs (spin-polarised): from 22 s (16 atoms, 196 k-points, cell with vacuum) to 90 s (32 atoms, 100 k-points, cell with vacuum) on 16 vCPUs, summing to 6.3 min.", "Together these used 4.2 vCPU-hours.", "These runs were for 5 cuts of its faces together."]}}